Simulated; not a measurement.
{"material": "amorphous SiO₂/largely crystalline HfO₂ with an oxide layer of Dy, at 10.9×10¹⁴ cations/cm²", "family": "thinner and thicker dipole layers between amorphous silica and largely crystalline hafnia", "design": {"dopant": "Dy", "codopant": null, "share": 50, "cations": 12}, "added_cations_1e14_per_cm2": {"Dy": 10.88}, "method": "Learned potentials made this structure. NEP89 quenched the two films, and PET-MAD relaxed them, and then, with every mass set to 25 u, melted the middle of the stack at 5000 K, held it at 3200 K for 4.5 ps, cooled it to 1400 K in 9 ps and then to 100 K, and relaxed it. r²SCAN in our DFT code at 500 eV (PAW, Γ point, dipole correction) then relaxed it for up to 12 steps, towards 0.12 eV/Å. Atoms tagged 0 stayed where the potentials put them, and those tagged 2 moved as one body. The undoped stacks' and crystalline oxides' values were calculated beforehand in our DFT code, with the same PAW files. A threshold shift is the vacuum step of a blank, which is the same stack with a layer of HfO₂, less this stack's. The learned potential is poor for open 4f shells, so it melted Y in place of Dy, and only the DFT relaxation tells the two apart. There Dy is trivalent, with its 4f electrons held in the core, so their levels are left out of the gap. The blank's layer has as many cations as this one. What HSE06 adds to the blank is taken from a blank with eight. No cell was tested for whether bonds still join the silica to the hafnia.", "check_against_measurements": "At this dose the method failed its check. With La, Al and Y, mean shifts from the blank were 0.37 V off, where predicting no shift gives 0.29, though the three came out in the measured order. From the stack with no layer, which wasn't the check's zero, they were 0.20 V off. The measured values were interpolated or scaled from other doses, and the other elements and quantities are unchecked at this one. Measured with Dy alone, in other stacks: about −0.25 V from a 1 nm cap, of which an unknown share reached the interface (Van Elshocht et al., Journal of Vacuum Science and Technology B 27, 209, 2009).", "limits": "There is no silicon channel, gate metal or fixed charge, and the layer was put at the interface by hand. The potentials have no explicit long-range electrostatics. PET-MAD's energies favour large dipoles more than r²SCAN's do, so it probably exaggerates differences between layers. The slab's free faces can set its gap. The melt's height is fixed by an assumed volume for each oxide, which the added thickness mostly repeats.", "note": "This is one small glass. Its step scatters from glass to glass by 0.6 to 1.2 V, depending on the layer, so only the mean of many is a prediction. A state's shares are as our DFT code divides it among the atoms, and another division would give other shares.", "caution": "Some of these results are doubtful; see the notes after them.", "zero_of_the_shifts": "The blank only adds HfO₂ to HfO₂, which should shift nothing, yet its vacuum step lies 0.41 ± 0.05 V from that of the stack with no layer, for an unknown cause. So the zero of these shifts is unsure by about that much, and those from the blank were mostly more negative than the measured ones.", "threshold_shift_of_all_cells_V": {"mean": -0.648, "standard_error": 0.07, "cells": 127, "mean_from_the_stack_with_no_layer": -0.243}, "r2SCAN": {"vacuum_step_hafnia_less_silica_eV": 0.855, "slab_gap_eV": 3.324, "highest_filled_state_shares": {"O": 0.95, "Si": 0.0, "Hf": 0.04, "Dy": 0.0}, "lowest_empty_state_shares": {"O": 0.69, "Si": 0.2, "Hf": 0.0, "Dy": 0.11}, "threshold_shift_V": -2.942, "largest_force_left_eV_per_angstrom": 0.118, "dopants": {"Dy": {"effective_coordination_number": 5.29, "oxygen_bond_angstrom": 2.255, "share_of_its_oxygens_on_Si": 0.41, "share_of_its_oxygens_on_Hf": 0.56}}, "Si_O_Si_bridges": 40, "oxygens_on_one_Si": 16, "O_O_bonds": 0}, "structure_from_the_learned_potentials": {"cell_angstrom": [10.5, 10.5, 31.0], "elements": "O O Si O Si O O O O O Si Si O O O O O O O Si O O Si O O O O O Si O O O O Si O Si O Si O O Si O O O Si O O O Si O Si Si Si Si Si O O O O O O O O O Si Si Si Si O Si O Si O O O Hf O O O O O O O Hf Hf O O O O O Hf Hf O O O O O O Hf Hf O O Hf O Hf O O Hf Hf O Hf Hf O O Hf O Hf O O Hf O O O O O O Hf O Hf O O Hf O O O Hf O Hf Hf O O Hf Hf O O O Dy O Dy O O O O Dy O O O Dy Dy Dy Dy Dy O O Dy O Dy O Dy O O O Dy O", "tags": "111011001000011111000100110010101011101010011011010000000011000001111111212212121112222111212211112111111221122112221222212122221122111211222112111111111111111111111111111111", "positions_angstrom": [[1.904, 3.484, 12.492], [10.194, 4.661, 9.739], [1.452, 0.679, 9.598], [2.556, 7.418, 8.94], [3.404, 1.234, 16.209], [0.222, 2.735, 14.986], [2.048, 0.667, 8.113], [3.734, 3.728, 6.179], [1.388, 9.61, 10.084], [0.396, 8.59, 7.895], [4.088, 7.032, 8.589], [5.14, 9.681, 7.06], [4.251, 5.845, 7.502], [2.928, 0.21, 13.013], [4.726, 0.19, 11.107], [0.739, 5.734, 11.956], [0.114, 7.314, 10.07], [0.204, 0.113, 13.805], [7.866, 5.01, 7.79], [4.957, 4.532, 6.863], [5.914, 10.472, 8.262], [8.271, 10.485, 9.442], [1.022, 4.642, 8.753], [4.654, 8.32, 7.799], [8.661, 1.916, 11.158], [6.458, 8.93, 10.483], [7.579, 8.41, 8.091], [7.849, 2.363, 8.529], [3.567, 1.114, 11.87], [9.134, 9.117, 6.018], [10.493, 6.579, 18.034], [1.551, 3.405, 7.841], [7.024, 4.224, 10.206], [1.189, 8.236, 9.243], [6.359, 10.053, 12.992], [10.12, 5.949, 10.786], [4.588, 8.11, 12.14], [7.139, 3.821, 8.609], [3.477, 5.603, 12.139], [9.204, 5.132, 5.647], [2.058, 4.813, 11.618], [6.347, 9.361, 5.985], [3.873, 10.435, 6.387], [2.174, 4.791, 9.951], [5.542, 9.42, 11.758], [7.524, 7.031, 5.904], [7.419, 3.904, 12.825], [2.106, 4.95, 15.142], [2.306, 0.413, 6.529], [2.401, 1.421, 10.698], [7.704, 5.474, 6.241], [7.001, 9.549, 9.085], [0.225, 5.644, 6.034], [2.143, 3.384, 6.299], [7.676, 8.526, 6.465], [5.615, 3.677, 8.08], [6.231, 4.824, 5.835], [2.024, 1.841, 5.796], [4.783, 6.605, 9.961], [10.477, 1.402, 9.471], [0.423, 7.21, 5.578], [0.58, 5.734, 7.628], [1.295, 9.807, 5.863], [1.266, 4.502, 5.47], [0.193, 8.676, 6.303], [4.705, 6.578, 11.567], [7.33, 4.978, 11.632], [8.834, 1.484, 9.604], [8.634, 5.945, 11.41], [1.346, 3.624, 15.754], [8.155, 1.609, 14.003], [5.586, 9.283, 18.478], [9.135, 6.891, 23.695], [3.824, 5.564, 21.774], [7.385, 9.643, 25.469], [5.638, 8.354, 25.089], [3.924, 0.25, 21.796], [2.139, 4.371, 23.506], [7.347, 8.248, 21.616], [3.889, 1.961, 25.528], [0.317, 2.965, 21.745], [7.438, 3.005, 21.151], [0.42, 8.311, 21.523], [9.141, 3.112, 25.094], [0.386, 0.527, 23.995], [5.643, 4.362, 23.509], [0.391, 1.961, 25.522], [9.041, 4.938, 15.962], [0.39, 0.3, 21.871], [7.427, 5.484, 21.865], [9.136, 8.355, 25.088], [9.349, 4.765, 17.886], [3.882, 9.645, 25.463], [7.386, 7.203, 25.516], [0.12, 9.845, 17.626], [4.131, 9.122, 17.876], [2.002, 2.788, 19.866], [7.32, 0.223, 21.893], [7.387, 5.772, 23.989], [5.673, 4.055, 21.325], [9.062, 8.132, 19.771], [5.558, 4.179, 15.545], [5.698, 9.499, 21.434], [9.145, 0.46, 19.904], [3.822, 6.71, 20.024], [3.884, 7.205, 25.515], [3.887, 4.4, 25.461], [2.146, 4.136, 21.386], [9.054, 9.558, 21.353], [0.382, 9.646, 25.46], [3.885, 5.774, 23.989], [2.126, 9.592, 17.809], [5.478, 3.071, 19.348], [7.391, 1.959, 25.53], [3.887, 0.527, 24.001], [0.388, 4.402, 25.457], [0.379, 1.609, 20.234], [5.641, 9.613, 23.511], [2.138, 6.893, 23.691], [5.641, 3.109, 25.096], [2.14, 1.641, 23.707], [2.054, 8.044, 19.398], [5.636, 6.887, 23.699], [3.943, 3.063, 21.585], [2.134, 9.617, 23.505], [9.139, 4.366, 23.506], [2.14, 3.113, 25.091], [5.64, 1.638, 23.714], [2.149, 9.402, 21.365], [3.869, 8.275, 21.361], [9.138, 1.642, 23.71], [7.388, 0.524, 24.002], [0.399, 5.543, 21.838], [7.996, 1.375, 16.662], [3.954, 6.089, 18.037], [2.136, 8.357, 25.085], [3.27, 1.116, 17.8], [7.441, 6.775, 20.204], [0.386, 5.776, 23.984], [7.391, 4.399, 25.464], [9.131, 9.616, 23.509], [9.132, 4.083, 21.409], [0.367, 6.836, 20.155], [0.387, 7.206, 25.511], [7.597, 6.37, 18.114], [4.491, 2.354, 12.475], [8.918, 8.232, 17.469], [2.787, 2.694, 15.688], [10.32, 1.977, 12.951], [5.725, 0.092, 19.53], [6.781, 9.285, 17.415], [7.613, 3.677, 17.743], [6.079, 5.935, 12.079], [6.878, 10.411, 15.411], [1.961, 8.158, 16.231], [0.844, 4.056, 17.226], [9.581, 3.048, 19.402], [2.002, 6.188, 17.13], [5.776, 4.863, 17.822], [7.694, 3.41, 15.424], [9.958, 0.572, 15.951], [3.856, 1.612, 19.893], [4.823, 0.964, 15.534], [1.92, 0.128, 19.768], [1.864, 9.363, 14.239], [9.166, 5.529, 19.981], [6.808, 1.772, 12.344], [2.048, 5.58, 19.887], [3.943, 3.887, 14.137], [5.759, 8.101, 19.625], [8.744, 9.314, 15.595], [2.144, 0.208, 15.874], [7.55, 1.901, 19.083], [5.679, 5.618, 20.001]]}, "structure_after_r2SCAN": {"cell_angstrom": [10.5, 10.5, 31.0], "elements": "O O Si O Si O O O O O Si Si O O O O O O O Si O O Si O O O O O Si O O O O Si O Si O Si O O Si O O O Si O O O Si O Si Si Si Si Si O O O O O O O O O Si Si Si Si O Si O Si O O O Hf O O O O O O O Hf Hf O O O O O Hf Hf O O O O O O Hf Hf O O Hf O Hf O O Hf Hf O Hf Hf O O Hf O Hf O O Hf O O O O O O Hf O Hf O O Hf O O O Hf O Hf Hf O O Hf Hf O O O Dy O Dy O O O O Dy O O O Dy Dy Dy Dy Dy O O Dy O Dy O Dy O O O Dy O", "tags": "111011001000011111000100110010101011101010011011010000000011000001111111212212121112222111212211112111111221122112221222212122221122111211222112111111111111111111111111111111", "positions_angstrom": [[1.89, 3.518, 12.346], [10.197, 4.638, 9.736], [1.393, 0.668, 9.562], [2.556, 7.418, 8.94], [3.047, 1.534, 15.845], [-0.155, 3.077, 14.584], [2.048, 0.667, 8.113], [3.734, 3.728, 6.179], [1.362, 9.612, 10.078], [0.396, 8.59, 7.895], [4.088, 7.032, 8.589], [5.14, 9.681, 7.06], [4.251, 5.845, 7.502], [2.93, 0.195, 12.834], [4.519, 0.133, 10.808], [0.721, 5.753, 11.906], [0.104, 7.321, 10.038], [0.032, 0.422, 13.397], [7.866, 5.01, 7.79], [4.957, 4.532, 6.863], [5.914, 10.472, 8.262], [8.24, 10.494, 9.488], [1.022, 4.642, 8.753], [4.654, 8.32, 7.799], [8.69, 2.038, 11.065], [6.395, 8.923, 10.436], [7.579, 8.41, 8.091], [7.849, 2.363, 8.529], [3.514, 1.12, 11.69], [9.134, 9.117, 6.018], [10.154, 6.936, 17.592], [1.551, 3.405, 7.841], [7.0, 4.26, 10.176], [1.189, 8.236, 9.243], [6.123, 10.23, 12.797], [10.102, 5.966, 10.748], [4.485, 8.148, 12.027], [7.139, 3.821, 8.609], [3.463, 5.648, 12.066], [9.204, 5.132, 5.647], [2.068, 4.89, 11.557], [6.347, 9.361, 5.985], [3.873, 10.435, 6.387], [2.184, 4.855, 9.897], [5.374, 9.481, 11.602], [7.524, 7.031, 5.904], [7.427, 3.97, 12.716], [1.831, 5.208, 14.782], [2.306, 0.413, 6.529], [2.253, 1.498, 10.642], [7.704, 5.474, 6.241], [7.001, 9.549, 9.085], [0.225, 5.644, 6.034], [2.143, 3.384, 6.299], [7.676, 8.526, 6.465], [5.615, 3.677, 8.08], [6.231, 4.824, 5.835], [2.024, 1.841, 5.796], [4.805, 6.571, 9.923], [10.435, 1.372, 9.345], [0.423, 7.21, 5.578], [0.58, 5.734, 7.628], [1.295, 9.807, 5.863], [1.266, 4.502, 5.47], [0.193, 8.676, 6.303], [4.691, 6.617, 11.531], [7.306, 5.07, 11.575], [8.823, 1.49, 9.567], [8.614, 6.014, 11.327], [0.971, 3.962, 15.382], [7.8, 1.683, 13.864], [5.232, 9.591, 18.014], [8.777, 7.259, 23.208], [3.462, 5.929, 21.29], [7.028, 10.012, 24.981], [5.28, 8.723, 24.602], [3.567, 0.612, 21.317], [1.782, 4.739, 23.018], [6.988, 8.609, 21.138], [3.532, 2.329, 25.04], [-0.013, 3.322, 21.289], [7.096, 3.37, 20.71], [0.088, 8.675, 21.033], [8.784, 3.48, 24.606], [0.029, 0.895, 23.507], [5.286, 4.731, 23.021], [0.033, 2.329, 25.035], [8.736, 5.288, 15.549], [0.04, 0.662, 21.392], [7.081, 5.849, 21.388], [8.778, 8.724, 24.6], [9.003, 5.131, 17.477], [3.525, 10.013, 24.976], [7.029, 7.572, 25.028], [-0.18, 10.169, 17.126], [3.847, 9.428, 17.262], [1.668, 3.132, 19.391], [6.957, 0.592, 21.374], [7.029, 6.14, 23.502], [5.334, 4.409, 20.864], [8.717, 8.491, 19.311], [5.38, 4.482, 15.193], [5.344, 9.852, 20.962], [8.827, 0.81, 19.422], [3.491, 7.05, 19.56], [3.527, 7.574, 25.028], [3.529, 4.769, 24.974], [1.797, 4.491, 20.906], [8.705, 9.927, 20.869], [0.025, 10.015, 24.972], [3.528, 6.142, 23.502], [1.801, 9.885, 17.407], [5.147, 3.417, 18.904], [7.034, 2.327, 25.043], [3.53, 0.895, 23.514], [0.031, 4.77, 24.969], [0.044, 1.972, 19.777], [5.283, 9.982, 23.023], [1.78, 7.262, 23.204], [5.284, 3.478, 24.608], [1.782, 2.01, 23.22], [1.746, 8.37, 18.897], [5.279, 7.256, 23.211], [3.592, 3.435, 21.129], [1.777, 9.985, 23.018], [8.782, 4.734, 23.018], [1.782, 3.481, 24.604], [5.283, 2.006, 23.226], [1.808, 9.768, 20.918], [3.509, 8.632, 20.88], [8.78, 2.01, 23.222], [7.031, 0.892, 23.515], [0.057, 5.903, 21.349], [7.683, 1.631, 16.398], [3.65, 6.426, 17.584], [1.778, 8.726, 24.597], [2.98, 1.363, 17.412], [7.092, 7.132, 19.753], [0.029, 6.144, 23.496], [7.034, 4.768, 24.976], [8.774, 9.985, 23.021], [8.794, 4.434, 20.946], [0.024, 7.189, 19.696], [0.03, 7.574, 25.024], [7.27, 6.704, 17.658], [4.446, 2.378, 12.173], [8.613, 8.54, 17.035], [2.309, 2.943, 15.425], [10.42, 2.295, 12.567], [5.34, 0.41, 19.04], [6.499, 9.562, 17.035], [7.309, 4.004, 17.335], [6.083, 6.031, 12.039], [6.542, 10.691, 15.112], [1.598, 8.4, 15.82], [0.453, 4.389, 16.842], [9.238, 3.412, 18.983], [1.679, 6.462, 16.754], [5.482, 5.22, 17.385], [7.464, 3.662, 15.105], [9.575, 0.87, 15.483], [3.531, 1.971, 19.472], [4.448, 1.661, 15.065], [1.569, 0.458, 19.302], [1.55, 9.505, 13.913], [8.817, 5.902, 19.533], [6.736, 1.88, 12.127], [1.696, 5.924, 19.376], [3.808, 3.768, 14.001], [5.368, 8.422, 19.164], [8.402, 9.619, 15.146], [1.937, 0.414, 15.438], [7.212, 2.231, 18.671], [5.346, 5.966, 19.545]]}, "notes_on_the_results": {"known_limit": "Where our DFT code holds a lanthanide's 4f shell in the core, it uses pslibrary's PAW files with an added f projector. That projector was set by agreement with VASP, so a repeat in VASP isn't wholly independent. "}, "run_times": ["melt and quench of 2 cells with the learned potential PET-MAD, 64 runs (174 atoms): 2,479 to 5,408 s each on 4 vCPUs (AMD EPYC, Intel Xeon).", "r²SCAN relaxation in our DFT code, 127 runs (174 atoms): 151 to 1,354 s each on 16 vCPUs (AMD EPYC, Intel Xeon).", "HSE06 single point in our DFT code, 4 runs (174 atoms): 646 to 1,273 s each on 16 vCPUs (AMD EPYC, Intel Xeon)."]}